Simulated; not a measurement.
{"formula": "TiAl", "space_group": "P4/mmm", "property": "relaxed structure and ground state", "method": {"name": "r²SCAN0", "program": "dft", "in_general": "The crystal is relaxed with density functional theory in a plane-wave PAW code, using r²SCAN0, a hybrid of r²SCAN with a quarter of exact exchange, with spin. DFT starts from a learned potential's guess (PET-MAD or PET-OMat) where that lies near the starting structure, and from the starting structure too where the guess goes far. A few collinear magnetic orders are tried wherever a moment survives, and the relaxation keeps the starting symmetry unless such an order lowers it. All this is at 0 K, for perfectly ordered crystals, without zero-point energy, spin–orbit coupling, a Hubbard U or long-range dispersion forces. Here r²SCAN relaxes each crystal first and searches its magnetic orders. r²SCAN0 then relaxes it again on a coarser k-mesh, and its energy is corrected to the usual mesh by the change that r²SCAN shows between the two. In HSE06, where we tested it, that leaves an error of about 2 meV per atom in an insulator, and up to 20 in a metal. Where both functionals give a crystal no moments and a gap of over 0.15 eV, and r²SCAN shows that the coarser mesh displaces its structure, that is corrected in the same way.", "caveats": ["In a magnetic alloy or element, r²SCAN0 has several states of the d orbitals, and one of lower symmetry may lie below this one. In our tests in HSE06 one did in four of eight such metals, by 0.04 to 0.21 eV per atom."]}, "notes": ["In a magnetic alloy or element, r²SCAN0 has several states of the d orbitals, and one of lower symmetry may lie below this one. In our tests in HSE06 one did in four of eight such metals, by 0.04 to 0.21 eV per atom.", "r²SCAN0 began from r²SCAN's result, and ran on a coarser k-mesh. Its energy is corrected to the usual mesh by the change that r²SCAN shows between the two, which in a metal leaves it uncertain by 5 to 20 meV per atom."], "values": {"volume_Å3_per_atom": 16.3, "density_g_per_cm3": 3.81, "formation_energy_eV_per_atom": -0.558, "band_gap_eV": 0.0, "magnetic_order": "antiferromagnetic", "net_spin_moment_μB_per_formula_unit": 0.0, "largest_atomic_spin_moment_μB": 1.21}, "structure": {"cell": {"a": 2.817, "c": 4.107}, "sites": [["Ti", "1a", 0, 0, 0], ["Al", "1d", 0.5, 0.5, 0.5]], "relaxed_in": "r²SCAN0", "starting_structure": "a calculated one from the Materials Project", "before_relaxation": {"space_group": "P4/mmm", "cell": {"a": 2.811, "c": 4.066}, "sites": [["Ti", "1a", 0, 0, 0], ["Al", "1d", 0.5, 0.5, 0.5]]}}, "notes_on_the_results": {"notes": ["Relaxed TiAl: space group P4/mmm, 2 atoms in the primitive cell, 16.30 Å³ per atom, 3.81 g/cm³", "Neighbours: Ti has 4 Ti at 2.82 Å and 8 Al at 2.86 Å [cuboctahedron]. Al has 4 Al at 2.82 Å and 8 Ti at 2.86 Å [cuboctahedron].", "Formation energy: −0.558 eV per atom, from ω-Ti (space group P6/mmm, ferrimagnetic in the lowest state that our search found in r²SCAN0, unlike the real metal; r²SCAN0 puts this form 99 meV per atom lower than hcp Ti) and fcc Al (space group Fm-3m).", "Magnetism: undecided, since the lowest states are too close to rank with confidence. The results here are for one of them, which is antiferromagnetic, with no net moment. That doubt is from r²SCAN's search. Spins are opposed in all of the Ti–Ti pairs at 2.82 Å and in none at 3.98 Å. The spins form alternating (111) layers, 1.8 Å apart. The moments within atomic spheres, whose radii are about 0.4 of each atom's shortest bond and so grow with it, are Ti ±1.21 μB. This order is the lowest that a search in r²SCAN found from eight collinear starts. In r²SCAN itself, the best order with opposed spins lies 1.1 meV per Ti below the state without moments.", "r²SCAN had relaxed the crystal to 16.09 Å³ per atom.", "Band gap (r²SCAN0): none, so it is a metal."]}, "run_times": {"this_calculation": ["r²SCAN single point, 15 runs: from 3 s (2 atoms, 256 k-points, spin-polarised) to 17 s (4 atoms, 864 k-points, spin-polarised, light settings) on 4 vCPUs, summing to 2.0 min.", "r²SCAN relaxation, 4 runs (2 atoms): from 9 s (6,358 k-points, 4 steps) to 29 s (6,400 k-points, 6 steps) on 4 vCPUs (Intel Xeon), summing to 59 s.", "r²SCAN relaxation (4 atoms, 3,200 k-points, spin-polarised, 5 steps): 13 s on 16 vCPUs (Intel Xeon).", "r²SCAN0 single point, 3 runs: from 80 s (2 atoms, 1,728 k-points) to 6.7 min (4 atoms, 864 k-points, spin-polarised) on 16 vCPUs, summing to 12 min.", "r²SCAN0 relaxation (4 atoms, 864 k-points, spin-polarised, 4 steps): 12 min on 16 vCPUs (Intel Xeon).", "Together these used 6.7 vCPU-hours."]}}